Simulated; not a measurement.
{"formula": "ZnIn2Se2S2", "space_group": "P1", "property": "point defect", "of": {"defect": "interstitial H"}, "method": {"name": "HSE06 supercell at one k-point, with the atoms held where r²SCAN+rVV10 left them after a search in PBEsol, and corrected for its size", "program": "VASP 6.6.1, with our DFT code for the band gap and the permittivities, and pydefect 0.10.1 for the correction", "known_error": "Hydrogen's levels were 0.09 eV from measured ones on average in eight semiconductors."}, "notes": ["Charges from +1 to −1 were calculated, in a supercell of 49 atoms whose images lie 10.5 Å apart. There, at one mean-value k-point, away from Γ, VASP relaxed 13 defect structures with PBEsol, and then, with r²SCAN+rVV10, the best at each charge that the defect held. A relaxation stops, often at its first step in the second functional, once it is predicted to gain under 4 meV more in the first or 8 meV in the second, and that gain is counted. One that runs out of steps may have up to 50 meV left. The size correction (after Kumagai and Oba) uses a static permittivity of 9.3 to 10.2 by axis.", "Only its likeliest places were calculated, so a lower one may have been missed. Only the nearest neighbours are listed, so longer bonds may be left out.", "The remaining notes are on the crystal's structure and ground state.", "The gap in r²SCAN+rVV10 is typically 20 to 30% too narrow, by our tests."], "caution": "Some of these results are doubtful; see the notes after them.", "values": {"host_band_gap_eV": 2.18, "stable_charges": [1, -1], "further_charges_may_be_stable": true, "transition_levels": [{"charges": "+1/-1", "above_valence_band_eV": 2.09, "below_conduction_band_eV": 0.09}]}, "structure": {"cell": {"a": 5.554, "b": 5.603, "c": 6.878, "alpha": 113.34, "beta": 113.83, "gamma": 89.97}, "sites": [["Zn", "1a", 0, 0, 0], ["In", "1a", 0.5019, 0.4864, 0.0034], ["In", "1a", 0.7421, 0.2404, 0.5018], ["Se", "1a", 0.1322, 0.6447, 0.7328], ["Se", "1a", 0.9236, 0.8591, 0.2698], ["S", "1a", 0.3499, 0.3689, 0.2528], ["S", "1a", 0.6189, 0.0925, 0.7507]], "relaxed_in": "r²SCAN+rVV10", "starting_structure": "a calculated one from the Open Quantum Materials Database"}, "ground_state": {"method": "r²SCAN+rVV10", "program": "our DFT code", "energy_above_hull_meV_per_atom": 18, "magnetic_order": "none"}, "notes_on_the_results": {"notes": ["VASP then ran HSE06 on three of the defect's structures and on the perfect cell, with the atoms held. Those are the states that were stable in r²SCAN or might become so, and the hybrid hasn't tested any other charge. The valence-band top is the perfect cell's highest level, moved by r²SCAN's step from its k-point to the true top, and the gap of 2.2 eV is HSE06's by our DFT code.", "As the Fermi level rises through the gap, the defect's charge goes from +1 to −1. (+1/−1) lies 2.09 eV above the valence-band top and 0.09 eV below the conduction-band bottom. It takes more than one electron at once, but there the charge 0 lies 0.07 eV higher by a hydrogen-like estimate, so near that a negative U isn't shown.", "Counting from the valence-band top, the study from r²SCAN+rVV10's energies, in the same gap, has (+1/−1) at 1.91 eV.", "At a charge of +1, it has 1 S at 1.38 Å. At a charge of −1, it has 2 In at 1.85 to 1.98 Å.", "The level (+1/−1) lies so near the conduction-band bottom that the charge −1 may not be stable."]}, "run_times": {"this_property": ["Our DFT code, r²SCAN single point (7 atoms, 4×4×4 k-mesh): 13 s on 4 vCPUs (AMD EPYC).", "Our DFT code, r²SCAN single point (7 atoms, 294 k-points): 16 s on 16 vCPUs (AMD EPYC).", "Our DFT code, r²SCAN single point with band energies (7 atoms, 4×4×4 k-mesh, bands at 202 k-points): 14 s on 16 vCPUs (AMD EPYC).", "Our DFT code, r²SCAN single point with band energies (7 atoms, 4×4×4 k-mesh, bands at 7 k-points): 12 s on 4 vCPUs (AMD EPYC).", "Our DFT code, HSE06 single point (7 atoms, 4×4×4 k-mesh): 50 s on 16 vCPUs (AMD EPYC).", "Our DFT code, r²SCAN single point with band energies (7 atoms, 150 k-points, bands at 4 k-points): 27 s on 4 vCPUs (Intel Xeon).", "Our DFT code, r²SCAN DFPT Γ-point phonons, permittivity and Born charges with their ground state (7 atoms, 96 k-points, 294-point k-mesh for the density and further k-points of its own for the field's response): 85 s on 16 vCPUs (AMD EPYC).", "pydefect, finite-size charge corrections, 22 runs: 2 to 4 s each on 4 vCPUs, summing to 53 s.", "Its runs, timed or not, include those on the perfect crystal, and the semilocal search for the defect's structures."]}}